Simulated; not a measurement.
{"material": "amorphous SiO₂/largely crystalline HfO₂ with an oxide layer of 50% Ge and 50% Zr", "family": "dipole layers between amorphous silica and largely crystalline hafnia", "design": {"dopant": "Ge", "codopant": "Zr", "share": 50}, "added_cations_1e14_per_cm2": {"Ge": 3.63, "Zr": 3.63}, "method": "Learned potentials made this structure. NEP89 quenched the two films, and PET-MAD relaxed them, and then, with every mass set to 25 u, melted the middle of the stack at 5000 K, held it at 3200 K for 4.5 ps, cooled it to 1400 K in 9 ps and then to 100 K, and relaxed it. r²SCAN at 500 eV (PAW, Γ point, dipole correction) then relaxed it for up to 12 steps, towards 0.12 eV/Å. Atoms tagged 0 stayed where the potentials put them, and those tagged 2 moved as one body. The undoped stacks' and crystalline oxides' values were calculated beforehand in the DFT code, with the same PAW files. A threshold shift is the vacuum step of a blank, which is the same stack with a layer of HfO₂, less this stack's.", "check_against_measurements": "This method missed its check: for six elements, differences between mean shifts were 0.32 V off, where 0.25 was allowed and predicting no change gives 0.44. That supports a large change's direction, and not its size. The other quantities are unchecked. No measured shift was compared for Ge. No measured shift was compared for Zr.", "limits": "There is no silicon channel, gate metal or fixed charge, and the layer was put at the interface by hand. The potentials have no explicit long-range electrostatics. PET-MAD's energies favour large dipoles more than r²SCAN's do, so it probably exaggerates differences between layers. The slab's free faces can set its gap. The melt's height is fixed by an assumed volume for each oxide, which the added thickness mostly repeats.", "note": "This is one small glass. Its step scatters from glass to glass by 0.6 to 1.2 V, depending on the layer, so only the mean of many is a prediction. A state's shares are as the DFT code divides it among the atoms, and another division would give other shares.", "zero_of_the_shifts": "The blank only adds HfO₂ to HfO₂, which should shift nothing, yet its vacuum step lies 0.26 ± 0.05 V from that of the stack with no layer, for an unknown cause. So the zero of these shifts is unsure by about that much, and those from the blank were mostly more negative than the measured ones. This layer's mean shift is negative from the blank and positive from the stack with no layer, so the calculation doesn't show which way it moves a threshold.", "threshold_shift_of_all_cells_V": {"mean": -0.046, "standard_error": 0.062, "cells": 127, "mean_from_the_stack_with_no_layer": 0.218}, "r2SCAN": {"vacuum_step_hafnia_less_silica_eV": -2.271, "slab_gap_eV": 4.061, "highest_filled_state_shares": {"O": 0.95, "Si": 0.02, "Hf": 0.01, "Ge": 0.01, "Zr": 0.01}, "lowest_empty_state_shares": {"O": 0.4, "Si": 0.0, "Hf": 0.52, "Ge": 0.0, "Zr": 0.09}, "threshold_shift_V": 0.981, "largest_force_left_eV_per_angstrom": 0.105, "dopants": {"Ge": {"effective_coordination_number": 3.94, "oxygen_bond_angstrom": 1.757, "share_of_its_oxygens_on_Si": 0.5, "share_of_its_oxygens_on_Hf": 0.14}, "Zr": {"effective_coordination_number": 5.01, "oxygen_bond_angstrom": 2.057, "share_of_its_oxygens_on_Si": 0.35, "share_of_its_oxygens_on_Hf": 0.65}}, "Si_O_Si_bridges": 40, "oxygens_on_one_Si": 16, "O_O_bonds": 0}, "structure_from_the_learned_potentials": {"cell_angstrom": [10.5, 10.5, 29.0], "elements": "O Si O Si O O O Si Si Si Si O O O O O O O Si O O O O O O O O Si Si O O O Si Si Si Si O O O O O Si O Si Si O O Si O O O Si Si Si O O Si O O O O O O O O O O Si Si O O Si O O O Hf Hf O O O O Hf Hf O O Hf O O O Hf Hf O Hf O O O O O O Hf Hf Hf O Hf Hf O O O O O O O O O Hf Hf Hf O O O O Hf Hf O O O Hf O O Hf O Hf Hf O Hf O O O O Hf O O O O O O Ge O O O O Zr O O O O Ge Ge Zr Ge O O O O O Zr Zr O", "tags": "000111001000100001110011001000101100001100001110000111111100111110111110122111221122221221111121112222111211111111122221222222111121212122122222111111111111111111111111", "positions_angstrom": [[5.39, 8.342, 5.725], [2.246, 3.444, 5.808], [2.34, 6.485, 7.793], [3.97, 7.715, 10.949], [8.221, 3.968, 13.119], [5.031, 6.44, 11.107], [1.194, 2.421, 5.091], [0.856, 8.887, 6.307], [7.507, 3.796, 9.812], [4.861, 2.137, 6.423], [2.404, 6.354, 6.164], [0.125, 1.775, 7.416], [7.092, 4.942, 10.876], [1.341, 10.381, 5.87], [5.27, 7.155, 8.04], [6.27, 3.005, 6.435], [5.158, 4.375, 8.283], [4.074, 3.064, 10.398], [1.374, 2.589, 13.228], [5.659, 2.773, 17.748], [3.773, 2.955, 5.516], [7.704, 4.504, 8.319], [9.732, 9.021, 10.195], [6.411, 3.033, 15.154], [3.962, 6.274, 5.795], [1.108, 8.76, 7.904], [2.707, 7.808, 9.902], [6.443, 4.4, 7.288], [5.823, 9.786, 6.338], [7.312, 9.922, 5.749], [7.626, 10.432, 10.647], [1.628, 7.661, 5.568], [2.47, 4.591, 15.203], [9.296, 3.709, 11.926], [0.986, 2.712, 8.396], [5.941, 8.342, 8.896], [6.418, 5.698, 6.296], [5.719, 9.681, 7.967], [3.28, 7.857, 12.39], [1.938, 4.462, 10.721], [4.353, 1.982, 7.974], [0.433, 1.247, 5.912], [5.031, 0.62, 5.865], [8.786, 10.09, 6.302], [9.486, 8.337, 11.695], [5.092, 8.71, 10.243], [5.151, 8.12, 15.353], [1.553, 7.498, 8.806], [9.752, 8.802, 6.039], [9.444, 0.815, 5.45], [1.853, 4.984, 5.473], [2.524, 2.928, 10.724], [0.521, 5.043, 10.142], [5.657, 2.03, 16.222], [9.034, 9.59, 12.677], [3.03, 8.013, 16.848], [7.654, 10.378, 12.318], [6.437, 2.597, 9.594], [0.121, 3.906, 9.043], [8.699, 10.322, 7.918], [7.53, 8.263, 9.084], [8.329, 2.242, 18.216], [6.49, 6.605, 13.492], [0.454, 6.534, 9.517], [1.743, 2.006, 9.63], [2.088, 3.343, 7.407], [8.688, 3.007, 10.59], [8.421, 9.611, 9.411], [4.953, 2.976, 9.086], [9.983, 5.076, 11.389], [2.44, 2.14, 12.118], [5.295, 6.881, 6.438], [6.026, 0.723, 20.118], [7.76, 0.549, 23.905], [7.432, 9.299, 22.092], [4.597, 5.878, 19.736], [4.253, 6.501, 16.32], [3.562, 7.677, 19.74], [10.201, 0.554, 23.854], [4.904, 9.305, 21.895], [2.541, 9.472, 14.392], [9.774, 2.17, 19.811], [1.07, 4.049, 22.38], [2.51, 4.048, 23.907], [4.951, 7.554, 23.854], [8.906, 5.799, 23.48], [0.793, 7.445, 20.282], [7.76, 4.049, 23.909], [2.183, 2.299, 22.093], [1.985, 4.032, 18.517], [4.848, 9.53, 19.736], [8.827, 0.284, 19.686], [7.319, 7.445, 18.597], [6.048, 4.103, 20.084], [2.51, 0.548, 23.906], [8.758, 7.499, 20.038], [8.166, 7.369, 11.566], [0.736, 0.572, 20.287], [7.432, 2.3, 22.093], [3.655, 5.798, 23.482], [3.656, 9.298, 23.48], [6.32, 4.051, 22.382], [6.409, 9.242, 18.352], [9.861, 5.711, 19.802], [10.04, 9.151, 19.819], [2.182, 9.299, 22.092], [3.502, 0.603, 20.261], [6.071, 7.456, 20.224], [0.567, 2.238, 18.249], [5.741, 6.16, 17.917], [7.831, 8.41, 15.439], [0.76, 4.003, 20.193], [9.173, 2.618, 15.326], [1.816, 0.464, 16.682], [4.612, 2.321, 19.767], [1.069, 0.549, 22.381], [8.906, 2.3, 23.482], [10.201, 4.054, 23.851], [10.155, 2.306, 21.896], [0.708, 5.806, 18.306], [7.761, 7.549, 23.906], [1.07, 7.549, 22.378], [8.906, 9.299, 23.481], [2.51, 7.548, 23.905], [10.154, 9.308, 21.895], [10.154, 5.808, 21.895], [2.109, 0.587, 18.721], [6.675, 0.778, 16.39], [4.308, 1.339, 15.708], [1.984, 7.429, 18.485], [2.182, 5.798, 22.092], [3.45, 10.041, 15.996], [6.32, 7.549, 22.381], [3.112, 2.335, 18.395], [6.319, 0.548, 22.38], [1.203, 1.55, 14.411], [7.433, 5.798, 22.094], [10.201, 7.554, 23.851], [1.044, 9.238, 18.489], [3.655, 2.298, 23.482], [4.905, 2.305, 21.898], [4.95, 4.053, 23.853], [4.951, 0.551, 23.853], [4.904, 5.808, 21.897], [4.047, 4.613, 15.635], [9.464, 0.149, 16.41], [9.437, 8.897, 16.024], [0.241, 8.103, 15.339], [0.313, 7.746, 12.355], [1.596, 3.812, 16.381], [3.838, 10.066, 18.079], [1.758, 7.837, 13.756], [7.609, 1.313, 13.067], [1.935, 4.003, 13.806], [8.733, 3.954, 20.027], [3.231, 5.707, 18.051], [6.53, 8.204, 14.249], [7.844, 2.644, 14.209], [0.318, 1.841, 16.12], [6.69, 6.398, 11.733], [3.51, 4.163, 20.006], [6.452, 9.467, 13.021], [2.375, 6.241, 15.029], [8.914, 8.686, 17.813], [10.448, 2.741, 12.487], [7.314, 3.954, 18.503], [7.815, 0.204, 17.842], [8.357, 5.675, 18.209]]}, "structure_after_r2SCAN": {"cell_angstrom": [10.5, 10.5, 29.0], "elements": "O Si O Si O O O Si Si Si Si O O O O O O O Si O O O O O O O O Si Si O O O Si Si Si Si O O O O O Si O Si Si O O Si O O O Si Si Si O O Si O O O O O O O O O O Si Si O O Si O O O Hf Hf O O O O Hf Hf O O Hf O O O Hf Hf O Hf O O O O O O Hf Hf Hf O Hf Hf O O O O O O O O O Hf Hf Hf O O O O Hf Hf O O O Hf O O Hf O Hf Hf O Hf O O O O Hf O O O O O O Ge O O O O Zr O O O O Ge Ge Zr Ge O O O O O Zr Zr O", "tags": "000111001000100001110011001000101100001100001110000111111100111110111110122111221122221221111121112222111211111111122221222222111121212122122222111111111111111111111111", "positions_angstrom": [[5.39, 8.342, 5.725], [2.246, 3.444, 5.808], [2.34, 6.485, 7.793], [3.992, 7.639, 10.903], [8.27, 3.882, 13.07], [5.065, 6.367, 10.98], [1.194, 2.421, 5.091], [0.856, 8.887, 6.307], [7.527, 3.731, 9.772], [4.861, 2.137, 6.423], [2.404, 6.354, 6.164], [0.125, 1.775, 7.416], [7.108, 4.825, 10.883], [1.341, 10.381, 5.87], [5.27, 7.155, 8.04], [6.27, 3.005, 6.435], [5.158, 4.375, 8.283], [4.113, 3.077, 10.392], [1.37, 2.465, 13.112], [5.626, 2.623, 17.605], [3.773, 2.955, 5.516], [7.704, 4.504, 8.319], [9.729, 8.983, 10.162], [6.421, 2.956, 15.078], [3.962, 6.274, 5.795], [1.108, 8.76, 7.904], [2.716, 7.808, 9.892], [6.443, 4.4, 7.288], [5.823, 9.786, 6.338], [7.312, 9.922, 5.749], [7.631, 10.396, 10.613], [1.628, 7.661, 5.568], [2.454, 4.45, 15.063], [9.32, 3.617, 11.858], [0.986, 2.712, 8.396], [5.941, 8.342, 8.896], [6.418, 5.698, 6.296], [5.719, 9.681, 7.967], [3.323, 7.677, 12.364], [1.96, 4.436, 10.719], [4.353, 1.982, 7.974], [0.433, 1.247, 5.912], [5.031, 0.62, 5.865], [8.786, 10.09, 6.302], [9.472, 8.272, 11.638], [5.106, 8.683, 10.257], [5.113, 8.04, 15.217], [1.553, 7.498, 8.806], [9.752, 8.802, 6.039], [9.444, 0.815, 5.45], [1.853, 4.984, 5.473], [2.564, 2.907, 10.691], [0.543, 5.024, 10.144], [5.625, 1.91, 16.071], [9.017, 9.502, 12.646], [3.004, 7.88, 16.655], [7.649, 10.307, 12.267], [6.453, 2.545, 9.535], [0.121, 3.906, 9.043], [8.699, 10.322, 7.918], [7.532, 8.243, 9.052], [8.302, 2.097, 18.043], [6.464, 6.509, 13.404], [0.474, 6.522, 9.537], [1.765, 1.998, 9.607], [2.088, 3.343, 7.407], [8.712, 2.93, 10.521], [8.425, 9.586, 9.381], [4.97, 2.968, 9.071], [10.001, 5.007, 11.386], [2.496, 2.061, 12.053], [5.295, 6.881, 6.438], [6.014, 0.58, 19.928], [7.728, 0.4, 23.707], [7.4, 9.15, 21.894], [4.586, 5.737, 19.533], [4.233, 6.366, 16.135], [3.545, 7.535, 19.538], [10.169, 0.405, 23.656], [4.871, 9.157, 21.697], [2.484, 9.372, 14.231], [9.745, 2.024, 19.621], [1.037, 3.9, 22.182], [2.477, 3.899, 23.709], [4.918, 7.405, 23.656], [8.874, 5.65, 23.282], [0.768, 7.292, 20.083], [7.728, 3.9, 23.711], [2.15, 2.15, 21.895], [1.978, 3.883, 18.349], [4.836, 9.377, 19.537], [8.813, 0.136, 19.489], [7.309, 7.3, 18.398], [6.033, 3.959, 19.901], [2.478, 0.399, 23.708], [8.732, 7.354, 19.854], [8.161, 7.298, 11.512], [0.712, 0.43, 20.102], [7.4, 2.152, 21.895], [3.622, 5.65, 23.284], [3.623, 9.149, 23.282], [6.287, 3.902, 22.184], [6.417, 9.104, 18.184], [9.841, 5.571, 19.602], [10.014, 9.001, 19.623], [2.15, 9.15, 21.894], [3.493, 0.438, 20.08], [6.056, 7.292, 20.028], [0.556, 2.093, 18.085], [5.73, 6.026, 17.718], [7.809, 8.244, 15.336], [0.736, 3.856, 20.009], [9.179, 2.522, 15.25], [1.808, 0.306, 16.528], [4.602, 2.174, 19.574], [1.036, 0.4, 22.183], [8.874, 2.151, 23.284], [10.169, 3.906, 23.653], [10.123, 2.158, 21.698], [0.696, 5.657, 18.118], [7.728, 7.4, 23.708], [1.038, 7.401, 22.18], [8.873, 9.15, 23.283], [2.478, 7.399, 23.707], [10.122, 9.16, 21.697], [10.121, 5.659, 21.697], [2.099, 0.434, 18.55], [6.635, 0.643, 16.217], [4.278, 1.237, 15.537], [1.964, 7.286, 18.28], [2.15, 5.649, 21.894], [3.445, 9.909, 15.811], [6.287, 7.4, 22.183], [3.094, 2.182, 18.228], [6.287, 0.4, 22.182], [1.214, 1.414, 14.283], [7.4, 5.65, 21.896], [10.169, 7.406, 23.653], [1.03, 9.091, 18.314], [3.623, 2.15, 23.284], [4.872, 2.156, 21.7], [4.918, 3.904, 23.655], [4.918, 0.402, 23.655], [4.871, 5.659, 21.699], [4.038, 4.469, 15.457], [9.435, 0.01, 16.215], [9.426, 8.758, 15.862], [0.24, 7.924, 15.25], [0.305, 7.664, 12.273], [1.603, 3.656, 16.237], [3.842, 9.916, 17.888], [1.749, 7.701, 13.651], [7.597, 1.232, 13.022], [1.864, 3.906, 13.678], [8.712, 3.815, 19.838], [3.219, 5.566, 17.866], [6.509, 8.113, 14.137], [7.854, 2.562, 14.135], [0.324, 1.696, 15.977], [6.698, 6.31, 11.652], [3.496, 4.023, 19.82], [6.435, 9.394, 12.946], [2.352, 6.096, 14.931], [8.916, 8.55, 17.647], [10.457, 2.595, 12.356], [7.307, 3.817, 18.318], [7.797, 0.065, 17.651], [8.352, 5.534, 18.024]]}, "run_times": ["melt and quench of 2 cells with the learned potential PET-MAD, 64 runs (168 atoms): 2,109 to 6,136 s each on 4 vCPUs (AMD EPYC, Intel Xeon).", "r²SCAN relaxation, 128 runs (168 atoms): 109 to 1,569 s each on 16 vCPUs (AMD EPYC, Intel Xeon).", "HSE06 single point, 4 runs (168 atoms): 424 to 1,477 s each on 16 vCPUs (AMD EPYC, Intel Xeon)."]}